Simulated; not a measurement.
{"formula": "C13H14Co", "space_group": "Pc", "property": "orbital make-up of the electronic states", "method": {"name": "r²SCAN+rVV10, with Löwdin's projections of the states", "program": "our DFT code", "known_error": "In our tests on 61 crystals, our DFT code and VASP agreed within 0.05 eV on a centre and 1 point on a share nine times in ten, but another choice of orbitals often changes a share by 10 to 60% of itself, and typically moves a centre by 0.1 eV, or by 0.3 for an early metal's d and 0.7 for a metal's p."}, "notes": ["Our DFT code projects the states on free atoms' orbitals, made orthogonal by Löwdin's method, and our own script averages over energy, so counts and shares are approximate.", "A shell's centre is the mean energy of the middle 80% of its filled states, over all its element's atoms, and its marks are the means around their 10% and 90% points. Its count includes its share of the bonds, so a formally empty shell has one too.", "Energies are from the valence-band top, and states are counted down to −12 eV, or −17 for C 2p. A shell may have gaps between its marks, so its centre is a mean and needn't be a level. Weight in a distant band can pull a mark far out, and the centre too.", "The shares of the highest filled and the lowest empty state are means over any states that are degenerate with them. Those within 0.3 eV can differ, since a flatter band nearby can outweigh that state.", "The rest of the states lies in shells that aren't named, such as most elements' outer s, or in no orbital, as between the atoms. Most metals' empty p shells aren't projected on, so their neighbours' counts and shares take in part of that weight.", "The remaining notes are on the crystal's structure and ground state.", "Without a U, the gap in r²SCAN+rVV10 of a compound with moments on an open d shell can be several times too narrow.", "r²SCAN+rVV10 can choose the wrong magnetic order, or give one to a crystal that really has none."], "structure": {"cell": {"a": 6.131, "b": 7.153, "c": 11.11, "beta": 111.01}, "sites": [["Co", "2a", 0.0002, 0.1213, 0.0001], ["C", "2a", 0.0398, 0.3614, 0.8986], ["C", "2a", 0.0448, 0.1566, 0.456], ["C", "2a", 0.0901, 0.3951, 0.0331], ["C", "2a", 0.0921, 0.0563, 0.6612], ["C", "2a", 0.2665, 0.0709, 0.5072], ["C", "2a", 0.29, 0.0055, 0.1307], ["C", "2a", 0.3198, 0.4524, 0.1311], ["C", "2a", 0.4157, 0.3186, 0.2463], ["C", "2a", 0.4869, 0.125, 0.2132], ["C", "2a", 0.7077, 0.2962, 0.944], ["C", "2a", 0.8099, 0.2905, 0.8456], ["C", "2a", 0.8773, 0.3665, 0.0577], ["C", "2a", 0.938, 0.1499, 0.5522], ["H", "2a", 0.0603, 0.0254, 0.7487], ["H", "2a", 0.1629, 0.3728, 0.8496], ["H", "2a", 0.286, 0.3023, 0.2924], ["H", "2a", 0.2998, 0.4087, 0.6677], ["H", "2a", 0.3891, 0.0499, 0.4587], ["H", "2a", 0.4477, 0.4681, 0.0838], ["H", "2a", 0.5685, 0.3838, 0.3183], ["H", "2a", 0.5792, 0.0518, 0.3039], ["H", "2a", 0.5316, 0.2541, 0.9315], ["H", "2a", 0.6141, 0.1408, 0.1653], ["H", "2a", 0.7215, 0.2449, 0.7473], ["H", "2a", 0.7701, 0.2093, 0.5418], ["H", "2a", 0.8584, 0.3856, 0.1501], ["H", "2a", 0.9694, 0.2229, 0.3628]], "relaxed_in": "r²SCAN+rVV10", "starting_structure": "a measured one from the Crystallography Open Database"}, "values": {"filled_shells": {"Co 3d": {"electrons_per_atom": 7.6, "centre_eV": -2.4, "lower_mark_eV": -4.9, "upper_mark_eV": -1.2}, "C 2p": {"electrons_per_atom": 3.1, "centre_eV": -7.09, "lower_mark_eV": -12.3, "upper_mark_eV": -3.4}, "H 1s": {"electrons_per_atom": 0.6, "centre_eV": -7.63, "lower_mark_eV": -10.8, "upper_mark_eV": -5.0}}, "shares_within_0.3_eV_of_the_valence_band_top_percent": {"C 2p": 55, "Co 3d": 43, "H 1s": 1, "the rest": 2}, "shares_within_0.3_eV_of_the_conduction_band_bottom_percent": {"C 2p": 51, "Co 3d": 45, "H 1s": 2, "the rest": 3}, "shares_of_the_highest_filled_state_percent": {"C 2p": 55, "Co 3d": 43, "H 1s": 1, "the rest": 2}, "shares_of_the_lowest_empty_state_percent": {"C 2p": 49, "Co 3d": 46, "H 1s": 2, "the rest": 3}}, "ground_state": {"method": "r²SCAN+rVV10", "program": "our DFT code", "energy_above_hull_meV_per_atom": 168, "magnetic_order": "antiferromagnetic"}, "notes_on_the_results": {"notes": ["The remaining notes are on the crystal's structure and ground state.", "Its volume ends 6% smaller than in the measured structure from which it began. The calculation leaves out thermal and zero-point expansion."]}, "run_times": {"this_property": ["Our DFT code, r²SCAN+rVV10 single point with density of states (112 atoms, 48 k-points, 294-point k-mesh for the density of states, spin-polarised): 11 min on 16 vCPUs (AMD EPYC)."]}}